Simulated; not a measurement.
{"formula": "Sr5P8", "space_group": "C2/m", "property": "point defect", "of": {"defect": "Ge on P's site", "site": ["P", "4i", 0.4481, 0, 0.3393]}, "method": {"name": "DD-RSH-CAM supercell at one k-point, with the atoms held where r²SCAN+rVV10 left them after a search in PBEsol, and corrected for its size", "program": "VASP 6.6.1, with our DFT code for the band gap and the permittivities, and pydefect 0.10.1 for the correction", "known_error": "Four deep acceptors' levels were 0.4 to 1.2 eV deeper than measured."}, "notes": ["Only the nearest neighbours are listed, so longer bonds may be left out.", "The remaining notes are on the crystal's structure and ground state.", "The gap in r²SCAN+rVV10 is typically 20 to 30% too narrow, by our tests."], "caution": "Some of these results are doubtful; see the notes after them.", "structure": {"cell": {"a": 7.219, "b": 12.406, "c": 7.826, "beta": 108.19}, "sites": [["Sr", "2a", 0, 0, 0], ["Sr", "4g", 0, 0.3234, 0], ["Sr", "4h", 0, 0.1651, 0.5], ["P", "4i", 0.2891, 0, 0.7391], ["P", "4i", 0.4481, 0, 0.3393], ["P", "8j", 0.2245, 0.3527, 0.7352]], "relaxed_in": "r²SCAN+rVV10", "starting_structure": "a calculated one, made by putting other elements into a structure from the Materials Project or the Crystallography Open Database and relaxing it with the learned potential PET-OMat"}, "values": {"host_band_gap_eV": 1.99, "stable_charges": null, "transition_levels": [{"charges": "+1/-1", "above_valence_band_eV": null, "below_conduction_band_eV": null}]}, "ground_state": {"method": "r²SCAN+rVV10", "program": "our DFT code", "energy_above_hull_meV_per_atom": 5, "magnetic_order": "none"}, "notes_on_the_results": {"notes": ["Charges from +1 to −1 were calculated, in a supercell of 52 atoms whose images lie 11.4 Å apart. There, at one mean-value k-point, away from Γ, VASP relaxed eleven defect structures with PBEsol, and then, with r²SCAN+rVV10, the best at each charge that the defect held. A relaxation stops, often at its first step in the second functional, once it is predicted to gain under 4 meV more in the first or 8 meV in the second, and that gain is counted. One that runs out of steps may have up to 50 meV left. The size correction (after Kumagai and Oba) uses a static permittivity of 14 to 23 by axis. Of three sites it is on the one that is lowest at a charge of −1, by 1.74 and 1.74 eV in PBEsol. Its other charges were started only there, and on another site its levels may differ.", "VASP then ran DD-RSH-CAM on two of the defect's structures and on the perfect cell, with the atoms held. Those are the states that were stable in r²SCAN or might become so, and the hybrid hasn't tested any other charge. The valence-band top is the perfect cell's highest level, moved by r²SCAN's step from its k-point to the true top, and the gap of 2.0 eV is DD-RSH-CAM's by our DFT code. DD-RSH-CAM's share of exact exchange falls from 100% at short range to 13% at long range, which is the inverse of the crystal's electronic permittivity, and is half way between at 0.4 Å.", "As the Fermi level rises through the gap, the defect's charge seems to go from +1 to −1. (+1/−1) isn't settled: at a charge of 0, the search for a trapped hole found only one that has at most a quarter of its orbital on any one atom, and whose depth this method can't give. Whatever that state's energy, the charges +1 and −1 cross 0.28 eV above the valence-band top and 1.71 eV below the conduction-band bottom, so the acceptor level is at least that deep. The charge of +1 may not be stable at all, since the state at a charge of 0 may lie lower.", "Counting from the valence-band top, the study from r²SCAN+rVV10's energies, in HSE06's gap of 1.9 eV, has (+1/−1) unsettled at 0.24 eV.", "At a charge of −1, it has 4 P at 2.33 to 2.44 Å, where P had 4 P at 2.17 to 2.39 Å. At a charge of +1, it has 3 P at 2.25 to 2.28 Å, where P had 4 P at 2.17 to 2.39 Å (of which 1 P is now 3.23 Å away), and lies 0.4 Å off the site."]}, "run_times": {"this_property": ["Our DFT code, r²SCAN DFPT permittivity and Born charges with their ground state (13 atoms, 84 k-points, further k-points of its own for the field's response): 5 s on one H100 GPU.", "Our DFT code, RPA@r²SCAN dielectric matrix at one q-point with its ground state (13 atoms, 3 k-points, 1,389 empty bands, 150 eV screening cutoff): 43 s on 16 vCPUs (Intel Xeon).", "Our DFT code, DD-RSH-CAM single point (13 atoms, 48 k-points): 1.8 min on 16 vCPUs (Intel Xeon).", "Our DFT code, DD-RSH-CAM's screened stand-in single point with band energies (13 atoms, 48 k-points, bands at 6 k-points): 2.9 min on 16 vCPUs (Intel Xeon).", "Our DFT code, r²SCAN single point, 2 runs (13 atoms): 5 s (30 k-points) and 23 s (120 k-points) on 4 vCPUs (AMD EPYC).", "Our DFT code, r²SCAN single point with band energies, 2 runs (13 atoms, 30 k-points): 6 s (bands at 46 k-points) and 10 s (bands at 78 k-points) on 16 vCPUs (AMD EPYC).", "Our DFT code, r²SCAN single point with band energies, 2 runs (13 atoms, 30 k-points): 13 s (bands at 10 k-points) and 14 s (bands at 30 k-points) on 4 vCPUs (AMD EPYC).", "Our DFT code, HSE06 single point with band energies (13 atoms, 48 k-points, bands at 6 k-points): 2.8 min on 16 vCPUs (AMD EPYC).", "Our DFT code, r²SCAN single point with band energies (13 atoms, 63 k-points, bands at 4 k-points): 12 s on 4 vCPUs (Intel Xeon).", "Our DFT code, r²SCAN DFPT Γ-point phonons, permittivity and Born charges with their ground state (13 atoms, 84 k-points, further k-points of its own for the field's response): 74 s on 16 vCPUs (AMD EPYC).", "pydefect, finite-size charge corrections, 19 runs: 2 to 3 s each on 4 vCPUs, summing to 39 s.", "Its runs, timed or not, include those on the perfect crystal, and the semilocal search for the defect's structures."]}}